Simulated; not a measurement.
{"material": "GaN with Zn on 25% of the cation sites and Nb on 12.5% of the cation sites, stress-free", "series": ["GaN with 12 X on cation sites and 6 Nb on cation sites, in a cell of 48 formula units, stress-free: the element X changes", "GaN with 2n Zn on cation sites and n Nb on cation sites, in a cell of 48 formula units, stress-free: the number n changes", "GaN with 12 Zn on cation sites and 6 X on cation sites, in a cell of 48 formula units, stress-free: the element X changes"], "method": "Plane-wave PAW DFT in our DFT code, with static nuclei, in a neutral periodic cell of 48 formula units, Ga30Zn12Nb6N48. Structures were searched with the learned potential PET-MAD, which also proposed the steps, and relaxed on r²SCAN+rVV10's forces at the k-point (¼, ¼, ¼). Values in r²SCAN, PBEsol and LDA are each relaxed again in that functional, on its own lattice, and HSE06's are single points on the r²SCAN+rVV10 structures. Energies, gaps and charges are taken on four k-points that include Γ, after a search for lower electronic states, which also tries spin in the main method, and in the others if the gap is narrow. A gap is between the last filled and the first empty level there, a defect's included. The smooth cutoff is centred at 570 eV, or 510 eV in HSE06. The cell's size and c/a are free, and it keeps its hexagonal or cubic shape. The cations are in one fixed quasi-random arrangement. Coordinations are Hoppe's effective ones, with their weighted bond lengths. The layered structure is the wurtzite's own cell, relaxed with each column's mean buckling held at zero, so it needn't be a minimum. Rock salt and zinc blende have a quasi-random arrangement of their own. Two cells' levels are lined up by the mean electrostatic potential at their N atoms. There is no vibrational, surface or interface energy.", "known_errors": ["The checks against measurements give mean differences, for r²SCAN+rVV10 unless another method is named. Our marks were set beforehand. A value's is in brackets, and changes between compositions or stresses have to be within 50% of their size, with 80% going the right way.", "The lattice constant a, against AlScN and GaScN films: 0.8% off on 13 values (mark 1%); the changes are 31% off; 9 of 9 go the right way. This met our marks.", "The ratio c/a, against AlScN, AlBN, GaScN and ZnMgO films: 0.9% off on 20 values (mark 1.5%); the changes are 33% off; 12 of 12 go the right way. This met our marks.", "The HSE06 gap, against AlScN, AlBN, AlYN and ZnMgO films: 12% off on 13 values (mark 10%); the changes are 39% off; 7 of 8 go the right way. This missed our marks.", "The dopant's share past which rock salt is lower than wurtzite, against where it first appears in films: 33% off on 4 values (mark 25%). This missed our marks. It's 49% against 35 to 40% in AlScN, 37% against 58% in ZnMgO, and 19% against 30% in AlCrN.", "Other dopants weren't checked, nor the effects of vacancies or strain.", "VASP's r²SCAN+rVV10 differs by 1% on 7 energies (of 339 meV per formula unit on average).", "In undoped crystals, on 33 energies (of 350 meV per formula unit on average), the differences from the RPA are 3% for r²SCAN+rVV10, 5% for r²SCAN, 9% for PBEsol, 6% for LDA and 4% for HSE06.", "A doped cell's stress-free phases are searched twice, the second time harder. So a lower form may remain.", "Another quasi-random arrangement of the dopants changed 36 energies between phases by 5% on average, and 27 meV per formula unit at most."], "energy_over_the_wurtzite_phase_meV_per_formula_unit": {"layered hexagonal (held flat)": {"r²SCAN+rVV10": 276.7, "r²SCAN": 284.8, "PBEsol": 259.0, "LDA": 266.4, "HSE06": 280.1, "methods_agree_on_the_sign": "yes"}, "rock salt": {"r²SCAN+rVV10": 582.3, "r²SCAN": 636.8, "PBEsol": 559.7, "LDA": 568.0, "HSE06": 636.8, "methods_agree_on_the_sign": "yes"}, "zinc blende": {"r²SCAN+rVV10": 42.0, "r²SCAN": 42.0, "PBEsol": 37.4, "LDA": 38.3, "HSE06": 48.1, "methods_agree_on_the_sign": "yes"}}, "lowest_of_these": {"r²SCAN+rVV10": "wurtzite", "r²SCAN": "wurtzite", "PBEsol": "wurtzite", "LDA": "wurtzite", "HSE06": "wurtzite"}, "changes": {"from": "GaN, stress-free", "the layered hexagonal (held flat) phase's energy over the wurtzite phase's, in meV per formula unit": {"r²SCAN+rVV10": -213.5, "r²SCAN": -210.6, "PBEsol": -209.1, "LDA": -220.6, "HSE06": -209.6, "methods_agree_on_the_sign": "yes"}, "the rock salt phase's energy over the wurtzite phase's, in meV per formula unit": {"r²SCAN+rVV10": -309.0, "r²SCAN": -310.3, "PBEsol": -300.8, "LDA": -312.6, "HSE06": -318.3, "methods_agree_on_the_sign": "yes"}, "the zinc blende phase's energy over the wurtzite phase's, in meV per formula unit": {"r²SCAN+rVV10": 28.3, "r²SCAN": 28.0, "PBEsol": 25.8, "LDA": 27.5, "HSE06": 29.2, "methods_agree_on_the_sign": "yes"}, "the wurtzite phase's gap, in eV": {"r²SCAN+rVV10": -1.29, "r²SCAN": -1.25, "PBEsol": -1.03, "LDA": -1.33, "HSE06": -1.35, "methods_agree_on_the_sign": "yes"}, "the wurtzite phase's last filled and first empty levels, in eV": {"HSE06": [0.99, -0.36]}}, "phases": {"wurtzite": {"search": "PET-MAD relaxed 51 starts, of which 51 kept this phase, and r²SCAN+rVV10 refined 2.", "r²SCAN+rVV10": {"a_A": 3.233, "c_A": 5.217, "c_over_a": 1.614, "mean_u": 0.3785, "least_and_most_buckling_of_a_column_A": [0.53, 0.71], "volume_per_cation_site_A3": 23.61, "by_element": {"Ga": {"coordination": 3.9, "bond_A": 1.946, "bader_charge_e": 1.66}, "Nb": {"coordination": 3.9, "bond_A": 1.952, "bader_charge_e": 2.36}, "Zn": {"coordination": 3.9, "bond_A": 2.017, "bader_charge_e": 1.12}, "N": {"coordination": 3.9, "bond_A": 1.966, "bader_charge_e": -1.61}}}, "r²SCAN": {"a_A": 3.241, "c_A": 5.23}, "PBEsol": {"a_A": 3.234, "c_A": 5.222}, "LDA": {"a_A": 3.204, "c_A": 5.173}, "gap_eV": {"r²SCAN+rVV10": 1.08, "r²SCAN": 1.11, "PBEsol": 0.86, "LDA": 0.8, "HSE06": 1.91}}, "layered hexagonal (held flat)": {"r²SCAN+rVV10": {"a_A": 3.355, "c_A": 4.704, "c_over_a": 1.402, "mean_u": 0.5, "least_and_most_buckling_of_a_column_A": [0.0, 0.0], "volume_per_cation_site_A3": 22.93, "by_element": {"Ga": {"coordination": 3.8, "bond_A": 1.959, "bader_charge_e": 1.69}, "Nb": {"coordination": 3.9, "bond_A": 1.982, "bader_charge_e": 2.38}, "Zn": {"coordination": 3.5, "bond_A": 2.008, "bader_charge_e": 1.13}, "N": {"coordination": 3.7, "bond_A": 1.975, "bader_charge_e": -1.64}}}, "r²SCAN": {"a_A": 3.357, "c_A": 4.74}, "PBEsol": {"a_A": 3.356, "c_A": 4.717}, "LDA": {"a_A": 3.327, "c_A": 4.667}, "gap_eV": {"r²SCAN+rVV10": 1.33, "r²SCAN": 1.34, "PBEsol": 1.08, "LDA": 1.03, "HSE06": 2.05}, "last_filled_and_first_empty_levels'_shifts_from_the_wurtzite_phase_eV": {"HSE06": [-0.44, -0.3]}}, "rock salt": {"search": "PET-MAD relaxed 51 starts, of which 51 kept this phase, and r²SCAN+rVV10 refined 2.", "r²SCAN+rVV10": {"a_A": 4.282, "volume_per_cation_site_A3": 19.63, "by_element": {"Ga": {"coordination": 5.7, "bond_A": 2.106, "bader_charge_e": 1.73}, "Nb": {"coordination": 5.3, "bond_A": 2.075, "bader_charge_e": 2.46}, "Zn": {"coordination": 5.8, "bond_A": 2.194, "bader_charge_e": 1.2}, "N": {"coordination": 5.6, "bond_A": 2.123, "bader_charge_e": -1.69}}}, "r²SCAN": {"a_A": 4.294}, "PBEsol": {"a_A": 4.286}, "LDA": {"a_A": 4.247}, "gap_eV": {"r²SCAN+rVV10": 1.4, "r²SCAN": 1.46, "PBEsol": 1.03, "LDA": 1.01, "HSE06": 2.17}, "last_filled_and_first_empty_levels'_shifts_from_the_wurtzite_phase_eV": {"HSE06": [-0.34, -0.08]}}, "zinc blende": {"search": "PET-MAD relaxed 51 starts, of which 51 kept this phase, and r²SCAN+rVV10 refined 2.", "r²SCAN+rVV10": {"a_A": 4.558, "volume_per_cation_site_A3": 23.67, "by_element": {"Ga": {"coordination": 3.9, "bond_A": 1.944, "bader_charge_e": 1.64}, "Nb": {"coordination": 3.9, "bond_A": 1.946, "bader_charge_e": 2.33}, "Zn": {"coordination": 3.8, "bond_A": 2.021, "bader_charge_e": 1.11}, "N": {"coordination": 3.9, "bond_A": 1.964, "bader_charge_e": -1.6}}}, "r²SCAN": {"a_A": 4.569}, "PBEsol": {"a_A": 4.56}, "LDA": {"a_A": 4.517}, "gap_eV": {"r²SCAN+rVV10": 1.15, "r²SCAN": 1.19, "PBEsol": 0.92, "LDA": 0.85, "HSE06": 1.92}, "last_filled_and_first_empty_levels'_shifts_from_the_wurtzite_phase_eV": {"HSE06": [-0.21, -0.2]}}}, "r²SCAN+rVV10_structure_of_the_wurtzite_phase": {"cell_A": [[9.698, 0.0, 0.0], [0.0, 11.199, 0.0], [0.0, 0.0, 10.434]], "fractional_positions": {"Ga": "0.9968 0.9987 0.9908; 0.1662 0.2515 0.9944; 0.9935 0.0014 0.5041; 0.1684 0.2552 0.4986; 0.9937 0.1671 0.7537; 0.1587 0.4198 0.7561; 0.9976 0.6604 0.2447; 0.1699 0.9231 0.2456; 0.9974 0.4917 0.5024; 0.9878 0.6616 0.7565; 0.1625 0.9243 0.7590; 0.3377 0.1665 0.2546; 0.5028 0.4096 0.2536; 0.5022 0.2508 0.4956; 0.3351 0.4901 0.9959; 0.5091 0.7535 0.9888; 0.5013 0.9279 0.2556; 0.5060 0.9177 0.7557; 0.8265 0.2508 0.9915; 0.6623 0.1641 0.2510; 0.6642 0.0005 0.5006; 0.8277 0.2526 0.5028; 0.6709 0.1638 0.7544; 0.8307 0.4161 0.7527; 0.6664 0.4961 0.9931; 0.8282 0.9198 0.2525; 0.6691 0.4942 0.5043; 0.8301 0.7536 0.5030; 0.6730 0.6623 0.7556; 0.8315 0.9173 0.7553", "Nb": "0.9990 0.1692 0.2446; 0.1654 0.7521 0.4914; 0.3341 0.1674 0.7467; 0.3317 0.6651 0.2404; 0.3339 0.6665 0.7549; 0.6721 0.6650 0.2448", "Zn": "0.1605 0.4191 0.2545; 0.9979 0.4998 0.0018; 0.1564 0.7548 0.9922; 0.3368 0.9967 0.0016; 0.5064 0.2500 0.0010; 0.3397 0.0029 0.4993; 0.5081 0.4162 0.7573; 0.3348 0.4876 0.5021; 0.5085 0.7546 0.5020; 0.6674 0.0006 0.9995; 0.8395 0.4183 0.2524; 0.8405 0.7519 0.9912", "N": "0.9986 0.9994 0.1898; 0.1679 0.2425 0.1845; 0.9987 0.1663 0.4353; 0.1606 0.4155 0.4454; 0.9993 0.0027 0.6879; 0.1614 0.2513 0.6893; 0.9993 0.1690 0.9410; 0.1715 0.4125 0.9385; 0.0005 0.5046 0.1917; 0.1646 0.7528 0.2005; 0.9979 0.6673 0.4423; 0.1556 0.9161 0.4367; 0.9974 0.4996 0.6889; 0.1655 0.7554 0.6814; 0.0027 0.6632 0.9324; 0.1626 0.9227 0.9394; 0.3340 0.0019 0.1968; 0.4997 0.2481 0.1962; 0.3310 0.1739 0.4417; 0.5076 0.4156 0.4386; 0.3337 0.9973 0.6953; 0.5030 0.2442 0.6849; 0.3289 0.1698 0.9268; 0.5004 0.4196 0.9458; 0.3401 0.5013 0.1885; 0.5007 0.7539 0.1869; 0.3308 0.6683 0.4282; 0.5054 0.9176 0.4381; 0.3249 0.5070 0.6968; 0.5018 0.7457 0.6951; 0.3389 0.6625 0.9410; 0.5004 0.9116 0.9361; 0.6672 0.0004 0.1956; 0.8321 0.2432 0.1855; 0.6687 0.1662 0.4398; 0.8325 0.4142 0.4448; 0.6674 0.9988 0.6870; 0.8338 0.2491 0.6881; 0.6699 0.1671 0.9344; 0.8278 0.4132 0.9368; 0.6619 0.5027 0.1884; 0.8363 0.7530 0.1981; 0.6752 0.6608 0.4313; 0.8333 0.9173 0.4405; 0.6725 0.5034 0.6873; 0.8314 0.7516 0.6870; 0.6663 0.6625 0.9416; 0.8374 0.9199 0.9359"}}, "run_times": ["one phase's search with PET-MAD, and its r²SCAN+rVV10 relaxations in our DFT code, 6 runs (96 atoms): 92 to 261 s each on 8 vCPUs (AMD EPYC, AMD EPYC 9755, Intel Xeon).", "one route's r²SCAN+rVV10 relaxations and elastic bands in our DFT code, with starts and steps from PET-MAD (96 atoms): 1,783 s on 8 vCPUs (Intel Xeon).", "r²SCAN+rVV10 single points in our DFT code, with a search for lower electronic states and Bader charges (96 atoms): 982 s on 8 vCPUs (Intel Xeon).", "the phases, bands and saddle relaxed again in r²SCAN, in our DFT code, with steps from PET-MAD (96 atoms): 1,611 s on 8 vCPUs (Intel Xeon).", "r²SCAN single points in our DFT code, with a search for lower electronic states (96 atoms): 419 s on 8 vCPUs (Intel Xeon).", "the phases, bands and saddle relaxed again in PBEsol, in our DFT code, with steps from PET-MAD (96 atoms): 842 s on 8 vCPUs (Intel Xeon).", "PBEsol single points in our DFT code, with a search for lower electronic states (96 atoms): 121 s on 8 vCPUs (Intel Xeon).", "the phases, bands and saddle relaxed again in LDA, in our DFT code, with steps from PET-MAD (96 atoms): 1,243 s on 8 vCPUs (Intel Xeon).", "LDA single points in our DFT code, with a search for lower electronic states (96 atoms): 126 s on 8 vCPUs (Intel Xeon).", "HSE06 single points in our DFT code, with a search for lower electronic states (96 atoms): 5,578 s on 16 vCPUs (AMD EPYC)."]}